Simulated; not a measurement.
{"formula": "Y5Ag2", "space_group": "C2/c", "property": "electric field gradients and quadrupole couplings", "method": {"name": "r²SCAN", "program": "dft", "known_error": "In our tests on 74 crystals, 83 quadrupole couplings of various elements lay typically 10% from the measured ones, and within 25% four times in five, though small ones can be far off."}, "notes": ["The gradients are for atoms at rest. Vzz is the tensor's principal value of largest size. A site's number counts its element's sites in the structure's order."], "caution": "Some of these results are doubtful; see the notes after them.", "structure": {"cell": {"a": 16.822, "b": 6.868, "c": 6.997, "beta": 95.01}, "sites": [["Y", "4e", 0, 0.045, 0.25], ["Y", "8f", 0.0944, 0.3759, 0.9546], ["Y", "8f", 0.2231, 0.0524, 0.2945], ["Ag", "8f", 0.1106, 0.2173, 0.5493]], "relaxed_in": "r²SCAN", "starting_structure": "a calculated one from the Alexandria database"}, "values": {"sites": {"Y1": {"Vzz_1e21_V_per_m2": -1.56, "asymmetry": 0.34}, "Y2": {"Vzz_1e21_V_per_m2": -2.22, "asymmetry": 0.35}, "Y3": {"Vzz_1e21_V_per_m2": -4.74, "asymmetry": 0.52}, "Ag": {"Vzz_1e21_V_per_m2": -5.04, "asymmetry": 0.87, "Vzz_axis": "at 87° to its shortest bond (to Y)"}}}, "ground_state": {"method": "r²SCAN", "program": "dft", "energy_above_hull_meV_per_atom": 45, "magnetic_order": "none"}, "notes_on_the_results": {"notes": ["By Löwdin's projections, Ag's d orbitals hold 9.68 electrons, and dxy + dx²−y² − (dxz + dyz)/2 − dz² is 0.00, with z along the axis of Vzz. These counts move charge from anions to cations, so they compare only between sites with like neighbours, and to about 0.03 electron. A positive imbalance makes Vzz more positive, but uneven p orbitals, which aren't counted, often outweigh it.", "At Y1, Y2 and Y3, a coarser mesh of k-points may change the gradient by up to a quarter, or by 0.04 × 10²¹ V/m² where it is small.", "Where the asymmetry is near 1, Vzz's sign and axis say little."]}, "run_times": {"this_property": ["r²SCAN single point with electric field gradients, 2 runs (14 atoms): 14 s (480 k-points) and 18 s (240 k-points) on 16 vCPUs (AMD EPYC).", "r²SCAN single point (14 atoms, 240 k-points): 26 s on 16 vCPUs (AMD EPYC).", "Together these used 15 vCPU-minutes."]}}